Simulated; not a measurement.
{"formula": "C9H10NO12Pr", "space_group": "P-1", "property": "electric field gradients and quadrupole couplings", "method": {"name": "r²SCAN+rVV10", "program": "our DFT code", "known_error": "In our tests on 74 crystals, 83 quadrupole couplings of various elements lay typically 10% from the measured ones, and within 25% four times in five, though small ones can be far off."}, "notes": ["The gradients are for atoms at rest. Vzz is the tensor's principal value of largest size. A coupling is the size of eQVzz/h, for the isotope's tabulated quadrupole moment Q (Stone, IAEA, INDC(NDS)-0833, 2021). A site's number counts its element's sites in the structure's order.", "Our tests had no ²H, and no ¹⁴N in a molecule. Where water or a CH₃, NH₃ or NH₄ group turns, a measured coupling is an average, and can be far smaller.", "Any hyperfine field from the 4f moments of Pr is left out.", "The remaining notes are on the crystal's structure and ground state.", "Pr is calculated as trivalent, with its 4f electrons held in the core, so their moment and levels are left out. Its PAW file is pslibrary's, regenerated with an added f projector that was set by agreement with VASP.", "Pr's filled 4f level can really lie above the anions' bands, and narrow the gap greatly.", "The gap in r²SCAN+rVV10 is usually too narrow, unless a real 4f level lies inside it."], "caution": "Some of these results are doubtful; see the notes after them.", "structure": {"cell": {"a": 8.209, "b": 8.991, "c": 9.444, "alpha": 97.12, "beta": 115.68, "gamma": 94.09}, "sites": [["N", "2i", 0.2253, 0.0802, 0.4716], ["H", "2i", 0.0837, 0.7336, 0.0548], ["H", "2i", 0.0962, 0.3181, 0.9404], ["H", "2i", 0.1132, 0.5078, 0.6779], ["H", "2i", 0.2278, 0.5988, 0.8515], ["H", "2i", 0.3223, 0.7612, 0.7183], ["H", "2i", 0.3187, 0.0693, 0.0739], ["H", "2i", 0.3939, 0.7149, 0.0998], ["H", "2i", 0.4012, 0.4763, 0.1504], ["H", "2i", 0.4846, 0.4979, 0.331], ["H", "2i", 0.4573, 0.3441, 0.9421], ["Pr", "2i", 0.1714, 0.3028, 0.3052], ["C", "2i", 0.1705, 0.2518, 0.6577], ["C", "2i", 0.2157, 0.0996, 0.6094], ["C", "2i", 0.2241, 0.9931, 0.8512], ["C", "2i", 0.2508, 0.9861, 0.7035], ["C", "2i", 0.2724, 0.9529, 0.4208], ["C", "2i", 0.2878, 0.9488, 0.2679], ["C", "2i", 0.2972, 0.8523, 0.6499], ["C", "2i", 0.3097, 0.8338, 0.5066], ["C", "2i", 0.3532, 0.6836, 0.4515], ["O", "2i", 0.0422, 0.312, 0.0138], ["O", "2i", 0.0921, 0.9144, 0.8463], ["O", "2i", 0.1218, 0.6, 0.7498], ["O", "2i", 0.1739, 0.2784, 0.7915], ["O", "2i", 0.1385, 0.3426, 0.5593], ["O", "2i", 0.2226, 0.5791, 0.3929], ["O", "2i", 0.2847, 0.0739, 0.2176], ["O", "2i", 0.3052, 0.8261, 0.2027], ["O", "2i", 0.3498, 0.0758, 0.9797], ["O", "2i", 0.4193, 0.6279, 0.043], ["O", "2i", 0.4201, 0.4187, 0.2365], ["O", "2i", 0.4854, 0.33, 0.5247]], "relaxed_in": "r²SCAN+rVV10", "starting_structure": "a measured one from the Crystallography Open Database"}, "values": {"sites": {"N": {"Vzz_1e21_V_per_m2": -8.54, "asymmetry": 0.27, "Vzz_axis": "at 60° to its shortest bond (to C)", "isotope": "14N", "quadrupole_coupling_size_MHz": 4.22, "highest_NQR_line_MHz": 3.45}, "H1": {"Vzz_1e21_V_per_m2": 3.72, "asymmetry": 0.14, "isotope": "2H", "quadrupole_coupling_size_MHz": 0.257, "highest_NQR_line_MHz": 0.202}, "H2": {"Vzz_1e21_V_per_m2": 3.62, "asymmetry": 0.14, "isotope": "2H", "quadrupole_coupling_size_MHz": 0.25, "highest_NQR_line_MHz": 0.197}, "H3": {"Vzz_1e21_V_per_m2": 3.39, "asymmetry": 0.15, "isotope": "2H", "quadrupole_coupling_size_MHz": 0.234, "highest_NQR_line_MHz": 0.184}, "H4": {"Vzz_1e21_V_per_m2": 3.44, "asymmetry": 0.13, "isotope": "2H", "quadrupole_coupling_size_MHz": 0.238, "highest_NQR_line_MHz": 0.187}, "H5": {"Vzz_1e21_V_per_m2": 2.75, "asymmetry": 0.09, "isotope": "2H", "quadrupole_coupling_size_MHz": 0.19, "highest_NQR_line_MHz": 0.147}, "H6": {"Vzz_1e21_V_per_m2": 1.83, "asymmetry": 0.14, "isotope": "2H", "quadrupole_coupling_size_MHz": 0.126, "highest_NQR_line_MHz": 0.099}, "H7": {"Vzz_1e21_V_per_m2": 3.46, "asymmetry": 0.13, "isotope": "2H", "quadrupole_coupling_size_MHz": 0.239, "highest_NQR_line_MHz": 0.187}, "H8": {"Vzz_1e21_V_per_m2": 3.48, "asymmetry": 0.12, "isotope": "2H", "quadrupole_coupling_size_MHz": 0.241, "highest_NQR_line_MHz": 0.188}, "H9": {"Vzz_1e21_V_per_m2": 3.48, "asymmetry": 0.13, "isotope": "2H", "quadrupole_coupling_size_MHz": 0.24, "highest_NQR_line_MHz": 0.188}, "H10": {"Vzz_1e21_V_per_m2": 4.0, "asymmetry": 0.11, "isotope": "2H", "quadrupole_coupling_size_MHz": 0.276, "highest_NQR_line_MHz": 0.215}, "Pr": {"Vzz_1e21_V_per_m2": null}, "C1": {"Vzz_1e21_V_per_m2": 3.45, "asymmetry": 0.2}, "C2": {"Vzz_1e21_V_per_m2": 2.32, "asymmetry": 0.67}, "C3": {"Vzz_1e21_V_per_m2": 3.72, "asymmetry": 0.5}, "C4": {"Vzz_1e21_V_per_m2": 2.64, "asymmetry": 0.39}, "C5": {"Vzz_1e21_V_per_m2": 2.08, "asymmetry": 0.73}, "C6": {"Vzz_1e21_V_per_m2": 3.64, "asymmetry": 0.37}, "C7": {"Vzz_1e21_V_per_m2": 3.81, "asymmetry": 0.32}, "C8": {"Vzz_1e21_V_per_m2": 3.16, "asymmetry": 0.16}, "C9": {"Vzz_1e21_V_per_m2": 3.67, "asymmetry": 0.2}, "O1": {"Vzz_1e21_V_per_m2": -14.3, "asymmetry": 0.7, "isotope": "17O", "quadrupole_coupling_size_MHz": 8.88, "highest_NQR_line_MHz": 2.47}, "O2": {"Vzz_1e21_V_per_m2": -13.8, "asymmetry": 0.36, "isotope": "17O", "quadrupole_coupling_size_MHz": 8.55, "highest_NQR_line_MHz": 2.5}, "O3": {"Vzz_1e21_V_per_m2": -13.9, "asymmetry": 0.73, "isotope": "17O", "quadrupole_coupling_size_MHz": 8.57, "highest_NQR_line_MHz": 2.37}, "O4": {"Vzz_1e21_V_per_m2": -14.7, "asymmetry": 0.33, "isotope": "17O", "quadrupole_coupling_size_MHz": 9.09, "highest_NQR_line_MHz": 2.67}, "O5": {"Vzz_1e21_V_per_m2": -11.3, "asymmetry": 0.75, "isotope": "17O", "quadrupole_coupling_size_MHz": 6.98, "highest_NQR_line_MHz": 1.92}, "O6": {"Vzz_1e21_V_per_m2": -12.7, "asymmetry": 0.48, "isotope": "17O", "quadrupole_coupling_size_MHz": 7.84, "highest_NQR_line_MHz": 2.26}, "O7": {"Vzz_1e21_V_per_m2": 10.4, "asymmetry": 0.97, "isotope": "17O", "quadrupole_coupling_size_MHz": 6.42, "highest_NQR_line_MHz": 1.71}, "O8": {"Vzz_1e21_V_per_m2": -14.4, "asymmetry": 0.35, "isotope": "17O", "quadrupole_coupling_size_MHz": 8.9, "highest_NQR_line_MHz": 2.61}, "O9": {"Vzz_1e21_V_per_m2": 12.1, "asymmetry": 0.08, "isotope": "17O", "quadrupole_coupling_size_MHz": 7.47, "highest_NQR_line_MHz": 2.24}, "O10": {"Vzz_1e21_V_per_m2": -13.5, "asymmetry": 0.81, "isotope": "17O", "quadrupole_coupling_size_MHz": 8.34, "highest_NQR_line_MHz": 2.28}, "O11": {"Vzz_1e21_V_per_m2": -13.3, "asymmetry": 0.75, "isotope": "17O", "quadrupole_coupling_size_MHz": 8.23, "highest_NQR_line_MHz": 2.27}, "O12": {"Vzz_1e21_V_per_m2": -11.8, "asymmetry": 0.8, "isotope": "17O", "quadrupole_coupling_size_MHz": 7.29, "highest_NQR_line_MHz": 1.99}}}, "ground_state": {"method": "r²SCAN+rVV10", "program": "our DFT code", "energy_above_hull_meV_per_atom": 105, "magnetic_order_without_4f_moments": "none"}, "notes_on_the_results": {"notes": ["In 10²¹ V/m², Vzz comes out as −4.85 (asymmetry 0.95) at Pr. That isn't given as a value, since the 4f electrons are frozen as a round shell, which leaves out their own gradient.", "By Löwdin's projections, N's p orbital along the axis of Vzz holds 1.55 electrons, and the two across it 1.16 each on average. These counts move charge from anions to cations, so they compare only between sites with like neighbours, and to about 0.03 electron. In our tests such counts followed large changes of a gradient, but not always those of about 10%.", "Where the asymmetry is near 1, Vzz's sign and axis say little."]}, "run_times": {"this_property": ["Our DFT code, r²SCAN+rVV10 single point with electric field gradients (66 atoms, 72 k-points): 35 s on 16 vCPUs (AMD EPYC).", "Our DFT code, r²SCAN+rVV10 single point (66 atoms, 72 k-points): 59 s on 16 vCPUs (AMD EPYC).", "Together these used 25 vCPU-minutes."]}}